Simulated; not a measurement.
{"formula": "Rh2PtIn", "space_group": "I4/mmm", "property": "electric field gradients and quadrupole couplings", "method": {"name": "r²SCAN", "program": "dft", "known_error": "These runs use the DFT code's usual PAW data, as the ground state did."}, "notes": ["The gradients are for atoms at rest. Vzz is the tensor's principal value of largest size. A coupling is the size of eQVzz/h, for the isotope's tabulated quadrupole moment Q (Stone, IAEA, INDC(NDS)-0833, 2021).", "Spin–orbit coupling is left out, which can move the gradients at and beside Pt and In. In our tests it moved some heavy elements' by next to nothing, and Bi's in Bi₂Se₃ by over half.", "We haven't compared a gradient at Pt with measurement, so the known error doesn't cover it.", "The gradients are those of the magnetic state, whose order, uneven filling of the orbitals or slight distortion can give a site a gradient or an asymmetry that the structure's symmetry forbids. Where it makes a site's atoms differ, the largest is given. An NQR line leaves out the hyperfine field of that order, which would split it.", "The remaining notes are on the crystal's structure and ground state.", "The magnetic orders were compared without spin–orbit coupling, which is strong on Rh, and can change which is lowest."], "caution": "Some of these results are doubtful; see the notes after them.", "values": {"sites": {"Rh": {"Vzz_1e21_V_per_m2": 1.08, "asymmetry": 0.0}, "Pt": {"Vzz_1e21_V_per_m2": -1.52, "asymmetry": 0.0, "Vzz_axis": "along c"}, "In": {"Vzz_1e21_V_per_m2": -2.45, "asymmetry": 0.0, "isotope": "115In", "quadrupole_coupling_size_MHz": 45.7, "highest_NQR_line_MHz": 7.61}}}, "structure": {"cell": {"a": 4.039, "c": 7.6}, "sites": [["Rh", "4d", 0, 0.5, 0.25], ["Pt", "2a", 0, 0, 0], ["In", "2b", 0, 0, 0.5]], "relaxed_in": "r²SCAN", "starting_structure": "a calculated one from the Alexandria database"}, "ground_state": {"method": "r²SCAN", "program": "dft", "energy_above_hull_meV_per_atom": 71, "magnetic_order": "ferromagnetic"}, "notes_on_the_results": {"notes": ["By Löwdin's projections in the DFT code, Pt's d orbitals hold 8.91 electrons, and dxy + dx²−y² − (dxz + dyz)/2 − dz² is +0.05, with z along the axis of Vzz. These counts move charge from anions to cations, so they compare only between sites with like neighbours, and to about 0.03 electron. A positive imbalance makes Vzz more positive, but uneven p orbitals, which aren't counted, often outweigh it.", "The gradient at Pt is what is left of large parts that cancel.", "At Rh and In, a coarser mesh of k-points may change the gradient by up to a quarter, or by 0.04 × 10²¹ V/m² where it is small.", "The remaining notes are on the crystal's structure and ground state.", "DFT often gives a metal weak moments that the real one lacks, so this one's may not be real.", "Spin–orbit coupling takes the ground state's density of states at the Fermi level from 0.96 to 1.21 per eV per atom. So large a change may come from a sharp peak, and is then unreliable.", "Spin–orbit coupling takes the ground state's largest spin moment from 0.33 to 0.20 μB."]}, "run_times": {"this_property": ["r²SCAN single point with electric field gradients (4 atoms, 16,000 k-points, spin-polarised): 88 s on 16 vCPUs (Intel Xeon).", "r²SCAN single point with electric field gradients on a coarser k-mesh as a check (4 atoms, 6,400 k-points, spin-polarised): 83 s on 4 vCPUs (Intel Xeon).", "r²SCAN single point (4 atoms, 3,456 k-points, spin-polarised): 2.1 min on 4 vCPUs (Intel Xeon).", "Together these used 37 vCPU-minutes."]}}